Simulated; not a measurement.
{"material": "amorphous SiO₂/largely crystalline HfO₂ with an oxide layer of 50% B and 50% Lu", "family": "dipole layers between amorphous silica and largely crystalline hafnia", "design": {"dopant": "B", "codopant": "Lu", "share": 50}, "added_cations_1e14_per_cm2": {"B": 3.63, "Lu": 3.63}, "method": "Learned potentials made this structure. NEP89 quenched the two films, and PET-MAD relaxed them, and then, with every mass set to 25 u, melted the middle of the stack at 5000 K, held it at 3200 K for 4.5 ps, cooled it to 1400 K in 9 ps and then to 100 K, and relaxed it. r²SCAN at 500 eV (PAW, Γ point, dipole correction) then relaxed it for up to 12 steps, towards 0.12 eV/Å. Atoms tagged 0 stayed where the potentials put them, and those tagged 2 moved as one body. The undoped stacks' and crystalline oxides' values were calculated beforehand in the DFT code, with the same PAW files. A threshold shift is the vacuum step of a blank, which is the same stack with a layer of HfO₂, less this stack's.", "check_against_measurements": "This method missed its check: for six elements, differences between mean shifts were 0.32 V off, where 0.25 was allowed and predicting no change gives 0.44. That supports a large change's direction, and not its size. The other quantities are unchecked. No measured shift was compared for B. No measured shift was compared for Lu.", "limits": "There is no silicon channel, gate metal or fixed charge, and the layer was put at the interface by hand. The potentials have no explicit long-range electrostatics. PET-MAD's energies favour large dipoles more than r²SCAN's do, so it probably exaggerates differences between layers. The slab's free faces can set its gap. The melt's height is fixed by an assumed volume for each oxide, which the added thickness mostly repeats.", "note": "This is one small glass. Its step scatters from glass to glass by 0.6 to 1.2 V, depending on the layer, so only the mean of many is a prediction. A state's shares are as the DFT code divides it among the atoms, and another division would give other shares.", "zero_of_the_shifts": "The blank only adds HfO₂ to HfO₂, which should shift nothing, yet its vacuum step lies 0.26 ± 0.05 V from that of the stack with no layer, for an unknown cause. So the zero of these shifts is unsure by about that much, and those from the blank were mostly more negative than the measured ones. This layer's mean shift is negative from the blank and positive from the stack with no layer, so the calculation doesn't show which way it moves a threshold.", "threshold_shift_of_all_cells_V": {"mean": -0.141, "standard_error": 0.079, "cells": 125, "mean_from_the_stack_with_no_layer": 0.133}, "r2SCAN": {"vacuum_step_hafnia_less_silica_eV": -2.545, "slab_gap_eV": 1.937, "highest_filled_state_shares": {"Si": 0.07, "O": 0.93, "Hf": 0.0, "B": 0.0, "Lu": 0.0}, "lowest_empty_state_shares": {"Si": 0.0, "O": 0.39, "Hf": 0.61, "B": 0.0, "Lu": 0.0}, "threshold_shift_V": 0.403, "largest_force_left_eV_per_angstrom": 0.088, "dopants": {"B": {"effective_coordination_number": 3.04, "oxygen_bond_angstrom": 1.395, "share_of_its_oxygens_on_Si": 0.33, "share_of_its_oxygens_on_Hf": 0.5}, "Lu": {"effective_coordination_number": 4.7, "oxygen_bond_angstrom": 2.163, "share_of_its_oxygens_on_Si": 0.41, "share_of_its_oxygens_on_Hf": 0.41}}, "Si_O_Si_bridges": 43, "oxygens_on_one_Si": 10, "O_O_bonds": 0}, "structure_from_the_learned_potentials": {"cell_angstrom": [10.5, 10.5, 29.0], "elements": "Si Si O O O Si O Si Si O O Si O O Si O O O O O O Si O O Si Si Si Si O O O Si O O O O Si O Si O O O O O Si O O O Si O O Si O Si O O Si O O O Si O Si O O O O O Si O Si O Hf O Hf O O O O O O O O O Hf Hf Hf Hf O O O O O O O Hf Hf Hf O O O O O Hf Hf O O O O Hf O Hf O O O Hf O Hf Hf O Hf O O Hf O O O O Hf Hf Hf O Hf O O O O O Hf O Hf O O O O O B Lu Lu B O B B O Lu O O O O O O O O Lu", "tags": "11010011101110000100101101000010011000100000001101111100010111110011101111111111112121212122211211222122222122221212212212121221212111212111122211111111111111111111", "positions_angstrom": [[0.405, 4.776, 12.843], [5.83, 7.586, 9.585], [6.332, 1.3, 5.273], [4.393, 4.167, 11.973], [5.314, 8.679, 8.48], [4.929, 1.329, 6.126], [5.448, 0.727, 12.489], [7.153, 3.348, 10.268], [2.939, 8.625, 12.894], [9.841, 3.925, 7.0], [5.886, 2.564, 9.876], [9.065, 1.154, 11.749], [10.458, 3.89, 11.541], [1.359, 10.039, 5.519], [8.41, 9.022, 7.467], [3.289, 8.158, 5.7], [5.456, 6.79, 6.496], [6.91, 4.649, 11.298], [3.045, 9.826, 7.712], [9.927, 9.384, 7.038], [4.573, 6.693, 10.066], [8.284, 3.799, 7.461], [2.272, 2.799, 11.065], [8.685, 5.947, 15.3], [10.483, 0.13, 6.164], [0.132, 7.806, 12.343], [7.74, 1.018, 6.047], [6.879, 6.454, 7.19], [4.402, 2.863, 6.206], [0.426, 1.409, 7.035], [0.005, 1.331, 11.048], [3.821, 6.833, 6.479], [3.861, 0.31, 5.436], [5.838, 5.977, 15.256], [8.74, 3.383, 16.183], [8.003, 7.577, 6.862], [0.567, 2.962, 7.426], [3.082, 6.84, 7.957], [0.703, 2.748, 10.626], [7.867, 2.301, 7.034], [8.279, 9.181, 9.059], [9.19, 0.723, 5.293], [6.716, 6.516, 8.81], [3.444, 5.372, 5.852], [4.472, 10.071, 8.486], [1.948, 3.514, 6.852], [10.369, 4.147, 14.238], [4.298, 10.367, 10.102], [2.856, 9.693, 6.082], [10.339, 6.268, 12.739], [8.045, 2.393, 11.415], [3.532, 5.821, 9.153], [6.78, 8.172, 10.79], [9.606, 4.698, 15.56], [8.104, 3.951, 9.053], [0.556, 2.949, 9.044], [3.469, 4.04, 6.802], [1.749, 7.934, 12.015], [7.447, 10.14, 6.829], [1.359, 0.047, 16.021], [5.758, 4.926, 12.367], [2.933, 10.222, 12.463], [2.855, 4.249, 11.535], [2.026, 4.764, 12.828], [3.98, 4.497, 8.307], [5.157, 0.792, 7.66], [2.533, 5.277, 10.299], [8.298, 10.293, 11.354], [4.404, 10.332, 11.723], [7.414, 4.981, 6.766], [8.284, 8.871, 10.622], [9.593, 8.047, 11.084], [7.615, 6.402, 19.621], [2.783, 5.325, 16.014], [7.272, 1.312, 19.546], [2.282, 5.451, 19.043], [0.161, 10.313, 18.632], [0.072, 4.836, 16.895], [6.251, 4.11, 13.794], [6.31, 3.824, 16.182], [5.762, 5.358, 19.985], [9.175, 2.312, 19.916], [2.299, 9.556, 23.719], [5.834, 7.883, 19.951], [2.297, 2.872, 22.193], [2.192, 4.016, 17.226], [5.796, 8.121, 22.199], [9.324, 8.863, 18.081], [4.047, 6.717, 21.713], [7.379, 2.458, 17.855], [9.298, 9.552, 23.724], [7.547, 9.239, 21.906], [2.296, 1.496, 23.666], [7.626, 7.62, 17.976], [3.152, 8.087, 14.356], [4.049, 0.206, 23.29], [2.1, 9.327, 18.464], [9.281, 3.733, 18.256], [2.297, 6.746, 23.668], [0.547, 9.239, 21.903], [0.55, 6.718, 21.712], [0.647, 7.825, 18.027], [0.547, 3.989, 21.9], [5.797, 2.872, 22.193], [7.548, 0.205, 23.292], [2.295, 4.304, 23.72], [7.546, 6.719, 21.712], [2.282, 2.663, 20.147], [4.046, 1.468, 21.709], [7.548, 5.456, 23.292], [0.55, 1.467, 21.708], [9.298, 2.872, 22.193], [9.299, 7.814, 20.012], [5.799, 4.3, 23.722], [7.816, 10.095, 18.73], [4.047, 5.456, 23.294], [7.549, 1.468, 21.709], [5.978, 8.991, 18.211], [0.548, 5.455, 23.291], [9.298, 6.742, 23.666], [0.699, 1.448, 19.665], [4.048, 3.99, 21.905], [2.274, 7.881, 20.085], [9.298, 8.121, 22.197], [5.745, 2.654, 20.001], [4.051, 9.242, 21.902], [9.297, 1.492, 23.662], [5.749, 8.553, 16.34], [2.298, 8.122, 22.196], [3.864, 1.564, 19.442], [0.548, 0.206, 23.289], [5.443, 0.277, 19.08], [4.055, 6.611, 19.505], [0.575, 2.778, 18.213], [5.797, 9.55, 23.727], [3.848, 8.269, 18.106], [9.298, 4.302, 23.72], [2.374, 0.116, 19.96], [5.735, 4.146, 18.332], [7.61, 4.961, 18.231], [0.668, 6.522, 19.599], [5.798, 1.49, 23.66], [7.548, 3.99, 21.903], [5.795, 6.741, 23.668], [4.762, 5.828, 17.795], [9.025, 1.146, 13.38], [2.162, 1.041, 16.511], [4.066, 7.001, 15.966], [7.452, 7.652, 15.37], [5.729, 7.818, 12.772], [5.478, 6.468, 12.64], [6.138, 4.688, 15.104], [7.38, 2.72, 16.288], [9.601, 5.231, 19.63], [10.107, 10.358, 14.821], [3.945, 3.146, 18.114], [6.665, 8.342, 13.526], [2.936, 0.628, 17.642], [4.596, 8.612, 12.191], [7.156, 1.666, 15.471], [2.192, 2.329, 16.109], [8.975, 9.164, 16.138], [10.32, 8.847, 13.511], [6.875, 1.872, 13.43]]}, "structure_after_r2SCAN": {"cell_angstrom": [10.5, 10.5, 29.0], "elements": "Si Si O O O Si O Si Si O O Si O O Si O O O O O O Si O O Si Si Si Si O O O Si O O O O Si O Si O O O O O Si O O O Si O O Si O Si O O Si O O O Si O Si O O O O O Si O Si O Hf O Hf O O O O O O O O O Hf Hf Hf Hf O O O O O O O Hf Hf Hf O O O O O Hf Hf O O O O Hf O Hf O O O Hf O Hf Hf O Hf O O Hf O O O O Hf Hf Hf O Hf O O O O O Hf O Hf O O O O O B Lu Lu B O B B O Lu O O O O O O O O Lu", "tags": "11010011101110000100101101000010011000100000001101111100010111110011101111111111112121212122211211222122222122221212212212121221212111212111122211111111111111111111", "positions_angstrom": [[0.188, 4.868, 12.822], [5.784, 7.562, 9.563], [6.332, 1.3, 5.273], [4.221, 4.316, 11.945], [5.314, 8.679, 8.48], [4.929, 1.329, 6.126], [5.19, 0.85, 12.459], [7.029, 3.473, 10.222], [2.656, 8.792, 12.728], [9.841, 3.925, 7.0], [5.74, 2.729, 9.861], [8.852, 1.265, 11.73], [10.301, 4.006, 11.485], [1.359, 10.039, 5.519], [8.41, 9.022, 7.467], [3.289, 8.158, 5.7], [5.456, 6.79, 6.496], [6.778, 4.798, 11.249], [3.045, 9.826, 7.712], [9.927, 9.384, 7.038], [4.544, 6.652, 10.052], [8.284, 3.799, 7.461], [2.114, 2.863, 11.143], [8.145, 6.117, 15.076], [10.483, 0.13, 6.164], [-0.042, 7.899, 12.312], [7.74, 1.018, 6.047], [6.879, 6.454, 7.19], [4.402, 2.863, 6.206], [0.426, 1.409, 7.035], [-0.18, 1.432, 11.088], [3.821, 6.833, 6.479], [3.861, 0.31, 5.436], [5.263, 6.14, 15.152], [8.145, 3.617, 16.036], [8.003, 7.577, 6.862], [0.567, 2.962, 7.426], [3.082, 6.84, 7.957], [0.565, 2.816, 10.635], [7.867, 2.301, 7.034], [8.279, 9.181, 9.059], [9.19, 0.723, 5.293], [6.716, 6.516, 8.81], [3.444, 5.372, 5.852], [4.472, 10.071, 8.486], [1.948, 3.514, 6.852], [9.972, 4.28, 14.173], [4.221, 10.443, 10.049], [2.856, 9.693, 6.082], [10.192, 6.383, 12.766], [7.881, 2.529, 11.396], [3.483, 5.804, 9.143], [6.644, 8.242, 10.777], [9.07, 4.885, 15.392], [8.104, 3.951, 9.053], [0.556, 2.949, 9.044], [3.469, 4.04, 6.802], [1.528, 8.043, 11.837], [7.447, 10.14, 6.829], [0.9, 0.054, 16.138], [5.587, 5.103, 12.264], [2.674, 10.377, 12.289], [2.673, 4.34, 11.542], [1.816, 4.838, 12.836], [3.98, 4.497, 8.307], [5.157, 0.792, 7.66], [2.409, 5.323, 10.258], [8.104, 10.409, 11.294], [4.189, 10.46, 11.651], [7.414, 4.981, 6.766], [8.124, 8.96, 10.614], [9.381, 8.113, 11.122], [6.922, 6.622, 19.461], [2.147, 5.485, 15.862], [6.596, 1.536, 19.384], [1.597, 5.669, 18.863], [-0.549, 10.543, 18.484], [-0.543, 5.069, 16.781], [6.012, 4.332, 13.728], [5.705, 3.991, 16.064], [5.071, 5.576, 19.839], [8.494, 2.571, 19.787], [1.59, 9.774, 23.549], [5.139, 8.108, 19.79], [1.588, 3.09, 22.024], [1.522, 4.189, 17.056], [5.087, 8.339, 22.03], [8.649, 9.089, 17.967], [3.338, 6.935, 21.544], [6.784, 2.667, 17.71], [8.589, 9.77, 23.554], [6.838, 9.457, 21.737], [1.587, 1.714, 23.496], [6.943, 7.837, 17.822], [2.737, 8.304, 14.214], [3.34, 0.424, 23.121], [1.438, 9.584, 18.192], [8.623, 3.974, 18.109], [1.588, 6.964, 23.499], [-0.162, 9.457, 21.734], [-0.159, 6.936, 21.543], [-0.033, 8.055, 17.853], [-0.162, 4.207, 21.731], [5.088, 3.09, 22.024], [6.839, 0.423, 23.122], [1.586, 4.522, 23.55], [6.837, 6.937, 21.543], [1.588, 2.885, 19.975], [3.337, 1.686, 21.54], [6.839, 5.674, 23.123], [-0.159, 1.685, 21.538], [8.588, 3.09, 22.024], [8.602, 8.052, 19.858], [5.09, 4.518, 23.553], [7.124, 10.334, 18.531], [3.338, 5.674, 23.125], [6.84, 1.686, 21.539], [5.29, 9.231, 18.063], [-0.161, 5.673, 23.122], [8.589, 6.96, 23.497], [-0.005, 1.668, 19.508], [3.339, 4.208, 21.736], [1.578, 8.107, 19.916], [8.588, 8.34, 22.028], [5.073, 2.889, 19.833], [3.342, 9.46, 21.732], [8.588, 1.71, 23.492], [5.108, 8.76, 16.202], [1.59, 8.34, 22.027], [3.199, 1.794, 19.279], [-0.161, 0.424, 23.12], [4.793, 0.498, 19.013], [3.356, 6.831, 19.341], [-0.116, 2.947, 18.024], [5.088, 9.768, 23.558], [3.164, 8.468, 17.942], [8.589, 4.52, 23.551], [1.671, 0.357, 19.717], [5.06, 4.366, 18.179], [6.932, 5.181, 18.088], [0.004, 6.762, 19.412], [5.09, 1.708, 23.491], [6.839, 4.208, 21.734], [5.086, 6.959, 23.499], [4.096, 6.043, 17.658], [8.728, 1.251, 13.361], [1.68, 1.179, 16.435], [3.472, 7.164, 15.831], [6.88, 7.796, 15.341], [5.472, 7.989, 12.694], [5.311, 6.639, 12.553], [5.655, 4.87, 14.991], [6.791, 2.916, 16.163], [8.919, 5.485, 19.47], [9.707, 10.411, 14.76], [3.269, 3.38, 17.962], [6.36, 8.572, 13.468], [2.551, 0.826, 17.484], [4.333, 8.741, 12.113], [6.622, 1.853, 15.353], [1.542, 2.427, 15.968], [8.428, 9.29, 15.997], [10.211, 8.977, 13.468], [6.579, 2.075, 13.302]]}, "run_times": ["melt and quench of 2 cells with the learned potential PET-MAD, 64 runs (164 atoms): 3,859 to 5,714 s each on 4 vCPUs (AMD EPYC, Intel Xeon).", "r²SCAN relaxation, 127 runs (164 atoms): 118 to 786 s each on 16 vCPUs (AMD EPYC, Intel Xeon).", "HSE06 single point, 4 runs (164 atoms): 453 to 815 s each on 16 vCPUs (AMD EPYC, Intel Xeon)."]}